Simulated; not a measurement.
{"formula": "Sc2CoNi", "space_group": "Fm-3m", "property": "orbital make-up of the electronic states", "method": {"name": "r²SCAN, with Löwdin's projections of the states", "program": "our DFT code", "known_error": "In our tests on 61 crystals, our DFT code and VASP agreed within 0.05 eV on a centre and 1 point on a share nine times in ten, but another choice of orbitals often changes a share by 10 to 60% of itself, and typically moves a centre by 0.1 eV, or by 0.3 for an early metal's d and 0.7 for a metal's p."}, "notes": ["Our DFT code projects the states on free atoms' orbitals, made orthogonal by Löwdin's method, and our own script averages over energy, so counts and shares are approximate.", "A shell's centre is the mean energy of the middle 80% of its filled states, over all its element's atoms, and its marks are the means around their 10% and 90% points. Its count includes its share of the bonds, so a formally empty shell has one too.", "Energies are from the Fermi level, and states are counted down to −12 eV, or −17 for Sc 3d. A shell may have gaps between its marks, so its centre is a mean and needn't be a level. Weight in a distant band can pull a mark far out, and the centre too.", "Densities of states are of both spins, and are converged to about 5%, except beside narrow peaks and in dips. Those at the Fermi level are averaged over about 0.1 eV, so beside a steep edge they take in its tail.", "The rest of the states lies in shells that aren't named, such as most elements' outer s, or in no orbital, as between the atoms. Most metals' empty p shells aren't projected on, so their neighbours' counts and shares take in part of that weight.", "The d shell of Sc is wide enough to take in part of the neighbours' states, so its weight in the filled states and at the Fermi level can be too high.", "The remaining notes are on the crystal's structure and ground state.", "r²SCAN puts the magnetic metals Cr, Fe and Co too low in energy beside many of their compounds, so one that has been made can seem unstable, most of all where that element is among its competing phases.", "r²SCAN can give a metal moments that are too large, or that the real one lacks, and can choose the wrong order."], "values": {"filled_shells": {"Sc 3d": {"electrons_per_atom": 2.0, "centre_eV": -2.04, "lower_mark_eV": -3.7, "upper_mark_eV": -0.6}, "Co 3d": {"electrons_per_atom": 7.9, "centre_eV": -2.05, "lower_mark_eV": -3.3, "upper_mark_eV": -1.2}, "Ni 3d": {"electrons_per_atom": 8.8, "centre_eV": -2.47, "lower_mark_eV": -3.3, "upper_mark_eV": -1.6}}, "states_at_the_fermi_level_per_eV_per_atom": 0.35, "mean_states_per_eV_per_atom_in_ranges_from_the_fermi_level": {"−1.5 to 0 eV": 0.95, "−0.3 to 0 eV": 0.37, "0 to 0.3 eV": 0.44, "0 to 1.5 eV": 0.86}, "shares_at_the_fermi_level_percent": {"Sc 3d": 50, "Co 3d": 8, "Ni 3d": 8, "the rest": 34}, "states_at_the_fermi_level_per_eV_per_atom_of_its_element": {"Sc 3d": 0.35, "Co 3d": 0.12, "Ni 3d": 0.11}}, "structure": {"cell": {"a": 6.315}, "sites": [["Sc", "8c", 0.25, 0.25, 0.25], ["Co", "4a", 0, 0, 0], ["Ni", "4b", 0.5, 0.5, 0.5]], "relaxed_in": "r²SCAN", "starting_structure": "a calculated one from the Materials Project"}, "ground_state": {"method": "r²SCAN", "program": "our DFT code", "energy_above_hull_meV_per_atom": 11, "magnetic_order": "ferromagnetic"}, "notes_on_the_results": {"notes": ["Within 1.5 eV of the Fermi level the density of states, per eV and atom and averaged over about 0.1 eV, is highest (2.49) at −1.35 eV. It stays above half of that from −1.63 to −1.12 eV, which reaches beyond those 1.5 eV. Within 1.5 eV of the Fermi level it is lowest (0.35) at the Fermi level.", "The remaining notes are on the crystal's structure and ground state.", "The crystal lies 11 meV per atom above another structure of this formula, one from Alexandria in space group P4/mmm."]}, "run_times": {"this_property": ["Our DFT code, r²SCAN single point with density of states (4 atoms, 10×10×10 k-mesh, 18×18×18 k-mesh for the density of states, spin-polarised): 36 s on 4 vCPUs (AMD EPYC)."]}}